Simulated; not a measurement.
{"formula": "Zr2Ni4ZnAl", "space_group": "P-3m1", "property": "orbital make-up of the electronic states", "method": {"name": "r²SCAN, with Löwdin's projections of the states", "program": "our DFT code", "known_error": "In our tests on 61 crystals, our DFT code and VASP agreed within 0.05 eV on a centre and 1 point on a share nine times in ten, but another choice of orbitals often changes a share by 10 to 60% of itself, and typically moves a centre by 0.1 eV, or by 0.3 for an early metal's d and 0.7 for a metal's p."}, "notes": ["Our DFT code projects the states on free atoms' orbitals, made orthogonal by Löwdin's method, and our own script averages over energy, so counts and shares are approximate.", "A shell's centre is the mean energy of the middle 80% of its filled states, over all its element's atoms, and its marks are the means around their 10% and 90% points. Its count includes its share of the bonds, so a formally empty shell has one too.", "In our tests against measurement (in arXiv:1505.05245 and arXiv:2007.11150), r²SCAN put the d states of Zn and Cd 1.6 to 3.2 eV too high.", "Energies are from the Fermi level, and states are counted down to −12 eV, or −17 for Zr 4d, Zn 3d and Al 3p. A shell may have gaps between its marks, so its centre is a mean and needn't be a level. Weight in a distant band can pull a mark far out, and the centre too.", "Densities of states are of both spins, and are converged to about 5%, except beside narrow peaks and in dips. Those at the Fermi level are averaged over about 0.1 eV, so beside a steep edge they take in its tail.", "The rest of the states lies in shells that aren't named, such as most elements' outer s, or in no orbital, as between the atoms. Most metals' empty p shells aren't projected on, so their neighbours' counts and shares take in part of that weight."], "structure": {"cell": {"a": 4.067, "c": 8.023}, "sites": [["Zr", "2d", "1/3", "2/3", 0.2484], ["Ni", "2d", "1/3", "2/3", 0.5839], ["Ni", "2d", "1/3", "2/3", 0.9151], ["Zn", "1a", 0, 0, 0], ["Al", "1b", 0, 0, 0.5]], "relaxed_in": "r²SCAN", "starting_structure": "a calculated one from the Open Quantum Materials Database"}, "values": {"filled_shells": {"Zr 4d": {"electrons_per_atom": 3.2, "centre_eV": -2.46, "lower_mark_eV": -5.1, "upper_mark_eV": -0.5}, "Ni 3d": {"electrons_per_atom": 8.9, "centre_eV": -2.1, "lower_mark_eV": -3.4, "upper_mark_eV": -1.1}, "Zn 3d": {"electrons_per_atom": 9.9, "centre_eV": -7.3, "lower_mark_eV": -7.5, "upper_mark_eV": -7.0}, "Al 3p": {"electrons_per_atom": 2.5, "centre_eV": -3.09, "lower_mark_eV": -5.7, "upper_mark_eV": -0.5}}, "states_at_the_fermi_level_per_eV_per_atom": 0.71, "mean_states_per_eV_per_atom_in_ranges_from_the_fermi_level": {"−1.5 to 0 eV": 1.08, "−0.3 to 0 eV": 0.6, "0 to 0.3 eV": 0.7, "0 to 1.5 eV": 0.51}, "shares_at_the_fermi_level_percent": {"Zr 4d": 33, "Ni 3d": 29, "Al 3p": 12, "the rest": 25}, "states_at_the_fermi_level_per_eV_per_atom_of_its_element": {"Zr 4d": 0.94, "Ni 3d": 0.41, "Zn 3d": 0.018, "Al 3p": 0.69}}, "ground_state": {"method": "r²SCAN", "program": "our DFT code", "energy_above_hull_meV_per_atom": 4, "magnetic_order": "none"}, "notes_on_the_results": {"notes": ["Within 1.5 eV of the Fermi level the density of states, per eV and atom and averaged over about 0.1 eV, is highest (2.34) at the lower end of that range. Within 1.5 eV of the Fermi level it is lowest (0.24) at the upper end of that range."]}, "run_times": {"this_property": ["Our DFT code, r²SCAN single point with density of states (8 atoms, 500 k-points, 2,888-point k-mesh for the density of states): 21 s on 16 vCPUs (AMD EPYC)."]}}